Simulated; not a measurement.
{"formula": "Sc2Ru4Al3", "space_group": "P-3m1", "property": "relaxed structure and formation energy", "method": {"name": "r²SCAN", "program": "dft", "known_error": "On alloys and other crystals with few anions or none in our tests, it missed measured formation enthalpies by 0.05 eV per atom and volumes by 1.5% on average. Its competing phases and elements may have used any of our builds. Put on one zero, their energies agreed within 0.13 meV per atom in nine of ten, but about one magnetic run in fifty ended in another state."}, "notes": ["The hull is built from a list of measured and predicted phases of these elements, in the same method. Most of those were relaxed by a learned potential and then loosely by DFT, which in a few left the potential's cell as it was.", "In our tests the cohesive energies of 22 transition metals missed by 0.4 eV per atom on average, and a compound carries its elements' errors in proportion.", "The states at the Fermi level are averaged over about 0.1 eV.", "A label such as Ru1 counts that element's sites, in the structure's order.", "The formation energy is relative to hcp Sc (ferromagnetic in r²SCAN, unlike the real metal; the moments lower that metal by about 40 meV per Sc atom), hcp Ru and fcc Al.", "Our list of phases has no other structure of this formula, so none was compared."], "structure": {"cell": {"a": 4.37, "c": 8.19}, "sites": [["Sc", "2d", "1/3", "2/3", 0.2136], ["Ru", "2c", 0, 0, 0.3501], ["Ru", "2d", "1/3", "2/3", 0.8916], ["Al", "1a", 0, 0, 0], ["Al", "2d", "1/3", "2/3", 0.58]], "relaxed_in": "r²SCAN", "before_relaxation": {"source": "a calculated one from the Alexandria database", "space_group": "C2/m", "cell": {"a": 7.771, "b": 4.34, "c": 8.206, "beta": 93.9}, "sites": [["Sc", "4i", 0.3204, 0, 0.7836], ["Ru", "4i", 0.024, 0, 0.3515], ["Ru", "4i", 0.3428, 0, 0.1076], ["Al", "2a", 0, 0, 0], ["Al", "4i", 0.3476, 0, 0.419]]}}, "values": {"formation_energy_eV_per_atom": -0.643, "energy_above_hull_meV_per_atom": 35, "cohesive_energy_eV_per_atom": 5.53, "band_gap_eV": 0.0, "states_at_fermi_level_per_eV_per_atom": 0.44, "unenhanced_sommerfeld_coefficient_mJ_per_K2_per_mol_of_atoms": 1.03, "density_g_per_cm3": 7.05, "volume_Å3_per_atom": 15.05, "magnetic_order": "none", "dimensions_of_bonding": 3, "is_polar": false, "nearest_neighbours_Å": {"Ru–Ru": 2.46, "Ru–Al": 2.55, "Sc–Ru": 2.64}, "neighbours": {"Sc": "7 Ru (1 at 2.64, 3 at 2.67 and 3 at 2.76 Å) and 7 Al (1 at 3.00, 3 at 3.04 and 3 at 3.07 Å)", "Ru1": "4 Ru (1 at 2.46 and 3 at 3.21 Å), 7 Al (3 at 2.59, 1 at 2.87 and 3 at 3.15 Å) and 3 Sc at 2.76 Å", "Ru2": "4 Al (1 at 2.55 and 3 at 2.67 Å), 4 Sc (1 at 2.64 and 3 at 2.67 Å) and 6 Ru (3 at 3.09 and 3 at 3.21 Å)", "Al1": "8 Ru (6 at 2.67 and 2 at 2.87 Å) and 6 Sc at 3.07 Å", "Al2": "4 Ru (1 at 2.55 and 3 at 2.59 Å), 3 Al at 2.84 Å and 4 Sc (1 at 3.00 and 3 at 3.04 Å)"}, "lowest_mixture_of_other_formulas": [{"formula": "Sc6Ru5Al", "space_group": "Immm", "share_of_atoms": 0.444, "formation_energy_eV_per_atom": -0.613, "structure_is_from": "Alexandria"}, {"formula": "RuAl", "space_group": "Pm-3m", "share_of_atoms": 0.37, "formation_energy_eV_per_atom": -0.712, "structure_is_from": "the Materials Project"}, {"formula": "Ru2Al3", "space_group": "I4/mmm", "share_of_atoms": 0.185, "formation_energy_eV_per_atom": -0.766, "structure_is_from": "the Materials Project"}], "energy_above_that_mixture_meV_per_atom": 35}, "notes_on_the_results": {"notes": ["DFT reaches this structure both by itself and after a learned potential has taken the relaxation's first steps. No distortion of lower symmetry was looked for, except any that an order of spins or orbitals brings, so the crystal may be unstable against one.", "The crystal's relaxation began in space group C2/m with 9 atoms in the primitive cell, and ended within 0.03 Å of the higher symmetry of space group P-3m1.", "No lower state came from starting with parallel or opposed spins."]}, "run_times": {"relaxation_and_ground_state": ["The learned potential PET-MAD, first guess at the structure, which DFT may not use (9 atoms): 17 s on 4 vCPUs (AMD EPYC).", "r²SCAN single point, 3 runs (9 atoms): from 8 s (256 k-points, light settings) to 13 s (81 k-points, spin-polarised) on 4 vCPUs (AMD EPYC), summing to 33 s.", "r²SCAN single point, 8 runs (spin-polarised, light settings): from 6 s (9 atoms, 256 k-points) to 17 s (18 atoms, 128 k-points) on 16 vCPUs (AMD EPYC), summing to 91 s.", "r²SCAN relaxation, 3 runs (9 atoms): from 15 s (300 k-points, 9 steps) to 15 s (720 k-points, 4 steps) on 16 vCPUs (AMD EPYC), summing to 45 s.", "r²SCAN relaxation (9 atoms, 108 k-points, 7 steps): 18 s on 4 vCPUs (AMD EPYC).", "r²SCAN single point with band energies (9 atoms, 324 k-points, bands at 458 k-points): 11 s on 16 vCPUs (AMD EPYC).", "Together these used 44 vCPU-minutes."]}}